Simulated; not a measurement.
{"film": "amorphous In–Ga–Zn oxide (In:Ga:Zn = 5:1:3)", "defect": "an oxygen vacancy", "method": "Plane-wave PAW DFT in VASP 6.6.1, with the potentials In_d, Ga_d_GW, Zn, O and H, at 450 eV, in a periodic amorphous cell of about 72 metal atoms, made self-consistent at the one k-point (¼, ¼, ¼). Each run begins with a rough one in PBEsol, which in a charged cell gives a BRMIX warning, as it starts from neutral atoms. Every run is a single point at a structure that r²SCAN relaxed in our DFT code, in a cell that a learned potential had quenched. A defect's structure is a minimum from a search about one site. It needn't be the lowest there, nor its charge the stable one. The cell has one defect for about 100 O, and a uniform background cancels any charge. Its O are matched to the perfect film's by the least movement, which also names any vacant site, and a distance from the defect is from the nearest of that site and its H. r²SCAN and LAK are meta-GGAs, and HSE06 is a screened hybrid. A shift is a core electron's binding energy, as XPS sees it, less its element's mean in the perfect cell. An initial-state shift has no hole, and is that of the depth of r²SCAN's 1s level, for the metals too. A shift with the hole comes from the cost in total energy of taking an electron from one atom's O 1s, In 3d, Ga 2p or Zn 2p shell and out of the cell, while the valence electrons relax, without spin, and the atoms and the other core electrons are held. That cost less the 1s level's depth is set against its mean over eight O, or two atoms of that metal, drawn at random from the perfect cell, and the difference is added to the initial-state shift. A defect's cell is aligned with the perfect one on the levels of the half of the atoms that lie furthest from the defect. The atoms described are any hydroxyl's O, the nearest metal to any H on metal and, where electrons are trapped, the nearby metal or pair of metals whose spheres gain most s electrons in r²SCAN. Beside an H, those must also match the metals that hold the electrons in our DFT code. If that leaves no O or no metal, the most changed one is added, which is that within 4 Å whose 1s level the defect moves most, up or down. In, Ga and Zn count as bonded to O within 2.65, 2.35 and 2.5 Å, and to H within 2.45, 2.2 and 2.25, and H to O within 1.3.", "film's_making": "The film is modelled by 6 cubic, periodic and stoichiometric cells of 168 atoms, with no surface and no hydrogen of their own. A learned potential cooled each from a melt, at 10 K/ps from 1,900 to 700 K, at no pressure. 2 more of this film's cells were dropped for beginning to crystallise. r²SCAN relaxed the cells to zero pressure, though a cube keeps a shear stress of about 1 GPa, and aged them: it put a vacancy (neutral, and +2) or a proton at each O, or a hydride beside each metal atom, relaxed, undid that and relaxed again, and kept any form that was over 0.04 eV lower with no O–O or metal–metal bond. A wider search can still find lower ones. A sputtered or ALD film isn't made so, and its structure may differ.", "known_errors": "An initial-state shift can have the wrong sign beside a defect: in our first 450 or so defects, r²SCAN's hole added 0.4 to 1.0 eV at a hydroxyl, and took 0.3 to 1.0 eV from a metal with trapped electrons, 0.2 ± 0.1 from a hydride's metal and 0.1 ± 0.2 from an O beside a vacancy. Beside a charged defect that was alone, with no free carriers, the shifts would be roughly 0.2 eV higher for each positive charge and lower for each negative one, which can be 100% of them, and that isn't added. The few drawn atoms leave the zero of the shifts with a hole unsure by about 0.04 eV, or 8% of a shift of 0.5 eV. In five defects' cells, a cutoff of 600 eV or four k-points moved r²SCAN's shifts by at most 0.01 eV, or 2% of their mean size. Between gases, such shifts were within about 5% of those of PySCF with all electrons, though each metal had only two or three gases. No larger cell was tried, and no second code has repeated a film.", "lab_check": "Against hydroxyls' measured O 1s shifts in eight crystalline hydroxides and oxyhydroxides, r²SCAN's were 14% (0.16 eV) off on average, mostly too small, which passes our bar of 25%. LAK's and HSE06's were 12% off. In amorphous InGaZnO₄, ZnGa₂O₄ and ZnAl₂O₄, seven separations of O 1s from a metal's line, less the same in that metal's own oxide, were 92% (0.23 eV) off in r²SCAN, which misses that bar, though the sources themselves scatter by 0.1 to 0.3 eV. The shifts of metal–metal bonds in GaSe and InSe had the right sign and were 33% too small, but are too few for a test. No shift at a vacancy or a hydride was checked.", "series": "XPS shifts: oxygen vacancies in amorphous In–Ga–Zn oxide (In:Ga:Zn = 5:1:3)", "cell": {"name": "cell 3, site 105", "atoms_with_no_defect": "In40 Ga8 Zn24 O96", "side_Å": 12.96, "film's_density_g/cm³": 6.31}, "charge": "0", "metals_about_the_vacant_site_in_the_perfect_film": "GaZn2", "atoms_within_4_Å_of_the_defect_or_described_below,_by_their_numbers_in_this_cell,_xyz_in_Å": "the vacant site: 0.00 0.00 0.00; Ga 41: 0.16 1.07 1.20; Zn 66: 0.35 0.78 -1.44; Zn 54: -1.50 -0.85 -0.06; O 146: 1.85 -0.01 1.64; Zn 70: 2.62 -1.33 0.28; O 125: -2.62 0.17 -1.37; O 161: -1.39 2.47 0.88; O 115: -1.32 -2.64 -0.83; O 87: 2.01 1.96 -1.25; O 103: -0.67 0.76 2.91; O 74: -0.65 2.48 -1.71; O 79: 0.05 -0.17 -3.11; O 151: 1.80 -2.30 -1.15; Zn 50: -2.37 2.07 -0.78; O 129: 1.29 2.64 1.42; Zn 49: -1.60 -0.99 2.83; O 148: -2.83 -1.33 1.35; O 134: -0.55 -2.64 2.18; In 9: 0.38 -3.58 -0.24; In 23: 3.10 1.66 0.91; O 109: 3.76 0.13 -0.35; In 19: 1.55 -1.65 -3.27; Ga 40: 1.07 3.56 -1.47", "about_this_form": ["In r²SCAN this form's highest filled level lies 0.3 to 0.7 eV under the conduction edge. "], "atoms": [{"line": "O 1s of atom 129", "is": "the most changed O within 4 Å", "neighbours_(and_how_many_O_each_metal_has)": "Ga at 1.95 Å (4 O), In at 2.10 Å (6 O), In at 2.12 Å (6 O)", "from_the_defect_Å": 3.27, "in_the_perfect_film": "Ga at 1.90 Å (5 O), In at 2.09 Å (6 O), In at 2.14 Å (6 O)", "moved_from_there_Å": 0.14, "initial-state_shift_in_r²SCAN_eV": -0.05, "of_which_the_change_from_the_perfect_film_eV": -0.2, "shift_with_the_hole_eV": {"r²SCAN": -0.14, "LAK": -0.11, "HSE06": -0.13}}, {"line": "Ga 2p of atom 41", "is": "a metal with a share of the trapped electrons", "neighbours": "O at 1.93, 1.95, 2.05 and 2.12 Å; nearest metal Zn at 2.66 Å", "from_the_defect_Å": 1.61, "in_the_perfect_film": "O at 1.84, 1.90, 1.90, 2.03 and 2.06 Å; nearest metal In at 3.00 Å", "moved_from_there_Å": 0.24, "s_electrons_gained_in_r²SCAN": 0.08, "initial-state_shift_in_r²SCAN_eV": 0.55, "of_which_the_change_from_the_perfect_film_eV": 0.31, "shift_with_the_hole_eV": {"r²SCAN": 0.0, "LAK": 0.01, "HSE06": -0.02}}], "other_atoms_within_4_Å": {"columns": "the atom (and its neighbours), its distance from the defect in Å, its initial-state shift in r²SCAN, and the change in that from the perfect film, in eV", "rows": ["Zn 66 (3 O, was 4 O) 1.67 0.77 0.91", "Zn 54 (3 O, was 4 O) 1.73 0.59 0.90", "O 146 (In2GaZn) 2.47 0.15 0.07", "Zn 70 (4 O) 2.95 -0.06 -0.03", "O 125 (In2Zn2) 2.96 0.28 0.03", "O 161 (In2GaZn) 2.96 0.30 -0.08", "O 115 (In2Zn) 3.07 -0.15 0.14", "O 87 (In2GaZn) 3.07 0.02 0.06", "O 103 (In2GaZn) 3.08 0.71 -0.08", "O 74 (InGaZn2) 3.09 -0.09 -0.01", "O 79 (In2Zn2) 3.12 0.16 -0.09", "O 151 (In2Zn2) 3.14 0.35 0.01", "Zn 50 (4 O) 3.24 0.38 -0.03", "Zn 49 (4 O) 3.39 0.12 -0.07", "O 148 (InZn3) 3.41 -0.24 -0.07", "O 134 (InZn2) 3.46 -0.57 0.01", "In 9 (4 O) 3.60 0.35 0.04", "In 23 (6 O) 3.63 -0.12 -0.04", "O 109 (In2Zn2) 3.78 -0.22 -0.03", "In 19 (5 O) 3.98 0.06 -0.03", "Ga 40 (5 O) 4.00 0.20 -0.01"]}, "initial-state_shifts_in_r²SCAN_of_the_cell's_95_O": {"mean_change_from_the_perfect_film_of_the_13_within_4_Å_eV": -0.02, "greatest_eV": {"here": 0.71, "at_the_same_sites_in_the_perfect_film": 0.79}, "number_over_+0.8_eV": {"here": 0, "at_the_same_sites_in_the_perfect_film": 0}}, "mean_seconds_for_one_hole_on_16_vCPUs,_with_the_last_two_starting_from_r²SCAN's_orbitals": {"the start in PBEsol": 245, "r²SCAN": 396, "LAK": 534, "HSE06": 2718}, "run_times": ["r²SCAN ground state, with core levels and field gradients, in VASP, 2 runs (167 to 168 atoms): 543 to 704 s each on 16 vCPUs (AMD EPYC, Intel Xeon).", "single points with a core hole in r²SCAN, then LAK, then HSE06, in VASP, 2 runs (167 atoms): 3,071 to 4,718 s each on 16 vCPUs (AMD EPYC).", "LAK ground state, with core levels and field gradients, in VASP (167 atoms): 1,059 s on 16 vCPUs (AMD EPYC).", "HSE06 ground state, with core levels and field gradients, in VASP (167 atoms): 3,777 s on 16 vCPUs (AMD EPYC)."]}